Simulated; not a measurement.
{"formula": "Ba2Cu2PaSe5", "space_group": "C2/m", "property": "magnetic ground state among collinear orders", "method": {"name": "r²SCAN+rVV10", "program": "dft", "known_error": "On compounds of Ce, Yb and the actinides in our tests, it told rightly whether a magnet has a net moment or is an antiferromagnet in 29 of 41, and gave moments to 30 of 43 that have no magnetic order. Its competing phases and elements may have used any of our builds. Put on one zero, their energies agreed within 0.13 meV per atom in nine of ten, but about one magnetic run in fifty ended in another state."}, "notes": ["The moments are spins alone, and a site's is that within a sphere whose radius is about 0.4 of its atom's shortest bond.", "The values with spin–orbit coupling rest on a further run, with no atom moved and the spins started along c. All the others leave it out.", "Few compounds of Pa have been made, so a missing competing phase is likelier than usual.", "A partly filled 5f shell has several states in r²SCAN, and a calculation can end in one that is up to 0.1 eV per atom above the lowest, with another gap and another ranking of the magnetic orders.", "The moments on protactinium are the spins alone, without the orbital moment, which opposes the spin and is usually as large or larger. The real moments on protactinium, and their order, may be quite different, or they may vanish.", "r²SCAN puts the filled 5f levels of protactinium too high and the empty ones too low, so the real gap may be much wider than r²SCAN's.", "The ground state's band edges weren't searched for again with spin–orbit coupling, so its gap with that may be too wide. The ground state's two gaps alone don't show whether spin–orbit coupling has inverted the bands.", "With spin–orbit coupling a gap in r²SCAN+rVV10 is usually too narrow, unless the bands are inverted, so it needn't be nearer the real one than the gap without."], "caution": "Some of these results are doubtful; see the notes after them.", "structure": {"cell": {"a": 14.04, "b": 4.24, "c": 9.694, "beta": 115.74}, "sites": [["Ba", "4i", 0.1753, 0, 0.6953], ["Cu", "4i", 0.4482, 0, 0.7092], ["Pa", "2a", 0, 0, 0], ["Se", "2d", 0, 0.5, 0.5], ["Se", "4i", 0.1478, 0, 0.3131], ["Se", "4i", 0.382, 0, 0.0624]], "relaxed_in": "r²SCAN+rVV10", "starting_structure": "a guess, made by putting other elements into another crystal's structure, and relaxing or resizing it with learned potentials"}, "values": {"magnetic_order": "antiferromagnetic", "kind_of_order_is_decided_in_this_method": true, "net_moment_μB_per_formula_unit": 0.0, "site_moments_μB": {"Pa": [0.97, -0.97]}, "with_spin_orbit": {"sizes_of_spin_moments_μB": {"Pa": 0.87}}, "without_it_on_the_same_k_points": {"sizes_of_spin_moments_μB": {"Pa": 0.97}}, "list_of_orders": [{"order": "spins opposed in none of the Pa–Pa pairs at 4.18 Å, all at 7.37 Å and none at 9.39 Å (0.8 μB on Pa)", "energy_meV_per_magnetic_atom": -3.2}, {"order": "spins opposed in none of the Pa–Pa pairs at 4.18 Å, all at 7.37 Å and all at 9.39 Å", "energy_meV_per_magnetic_atom": -2.9}, {"order": "spins opposed in none of the Pa–Pa pairs at 4.18 Å, all at 7.37 Å and half at 9.39 Å", "energy_meV_per_magnetic_atom": -2.9}, {"order": "spins opposed in none of the Pa–Pa pairs at 4.18 Å, none at 7.37 Å and all at 9.39 Å", "energy_meV_per_magnetic_atom": -0.7}, {"order": "parallel spins", "energy_meV_per_magnetic_atom": 0}, {"order": "the ground state's order (spins opposed in all of the Pa–Pa pairs at 4.18 Å, half at 7.37 Å and half at 9.39 Å)", "energy_meV_per_magnetic_atom": 10.6}]}, "ground_state": {"method": "r²SCAN+rVV10", "program": "dft", "energy_above_hull_meV_per_atom": 0}, "notes_on_the_results": {"notes": ["By their coarse meshes of k-points, the list's energies can be several meV off.", "Spins are opposed in all of the Pa–Pa pairs at 4.24 Å. The spins form alternating (1 1 −1) layers, 3.9 Å apart.", "This is the lowest state found from seven collinear starts. The list's distances and energies, per Pa, are from rougher runs with fewer k-points, on the structure relaxed from parallel spins. With the two compared states relaxed and with the full k-points, this state lies 16.9 meV per Pa below parallel spins. The order that is lowest in the list ends 12.7 meV per Pa above this one. The list leaves out the state without moments, which lies at +335. In the list, the states at −3.2, −2.9, −0.7 and 0 are metals.", "This order ends lower than in the list, after a relaxation that strains the crystal by up to 1.5% and shifts atoms by up to 0.06 Å."]}}